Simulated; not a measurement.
{"formula": "Sc2Ir5P2", "space_group": "P4/mmm", "property": "electron–phonon coupling and superconductivity", "method": {"name": "Harmonic phonons and their coupling to the electrons by linear response in PBEsol, with spin–orbit coupling, and then the isotropic Eliashberg equations, with an assumed μ* of 0.13, the conventional value (arXiv:cond-mat/9604124), which we take at the phonons' root mean square energy", "program": "dft", "known_error": "In our tests on 11 heavy superconductors it gave 0.4 to 3.4 times the measured transition temperatures, and typically 0.8 times."}, "notes": ["The mesh of phonons stands for a supercell 11 Å wide. The electrons' smearing of 0.4 eV, with which the phonons were calculated, can hide a weak charge-density wave. For the sums over the Fermi surface, the phonons and their coupling were interpolated onto a much denser mesh.", "With an eighth of the points on the mesh for the Fermi surface, λ comes out within 1%. The full mesh's density of states is within 3% of the converged one. The phonons' own mesh wasn't refined. At q = (0, 0, 0.5), q = (0.5, 0, 0.5) and q = (0.5, 0.5, 0.5) in the reciprocal axes of the cell that is given, where a distortion would double the primitive cell, the phonons are merely interpolated, so an instability there could be missed.", "A transition temperature of zero means that none was found down to 0.1 K.", "It's in PBEsol since we don't run r²SCAN's linear response with spin–orbit coupling."], "caution": "Some of these results are doubtful; see the notes after them.", "structure": {"cell": {"a": 4.006, "c": 8.431}, "sites": [["Sc", "1a", 0, 0, 0], ["Sc", "1b", 0, 0, 0.5], ["Ir", "1c", 0.5, 0.5, 0], ["Ir", "4i", 0, 0.5, 0.2374], ["P", "2h", 0.5, 0.5, 0.3689]], "relaxed_in": "r²SCAN", "starting_structure": "a calculated one from the Alexandria database"}, "values": {"electron_phonon_coupling_lambda": 0.24, "lambda_by_the_element_that_moves": {"Sc": 0.04, "Ir": 0.16, "P": 0.03}, "three_lowest_branches_share_of_lambda_percent": 14, "most_strongly_coupled_share_of_the_zone_that_gives_half_of_lambda_percent": 47, "superconducting_temperature_K": 0.0, "superconducting_temperature_at_other_mu_star_K": {"0.10": 0, "0.16": 0}, "superconducting_temperature_anisotropic_K": 0.0, "sommerfeld_coefficient_with_phonon_enhancement_mJ_per_K2_per_mol_of_formula_units": 9.5, "states_of_both_spins_at_fermi_level_per_eV_per_atom": 0.36, "plasma_energy_eV": 3.2, "root_mean_square_fermi_speed_1e6_m_per_s": 0.39, "coupling_weighted_logarithmic_mean_phonon_energy_meV": 19, "coupling_weighted_root_mean_square_phonon_energy_meV": 25, "lambda_times_mean_square_phonon_energy_meV2": 150, "phonon_energy_below_which_half_of_lambda_lies_meV": 17, "highest_phonon_energy_meV": 64}, "ground_state": {"method": "r²SCAN", "program": "dft", "energy_above_hull_meV_per_atom": 0, "magnetic_order": "none"}, "notes_on_the_results": {"notes": ["The values aren't for the structure given, but for the one to which it relaxes again in PBEsol without spin–orbit coupling, where its volume is 1.4% smaller."]}, "run_times": {"this_property": ["PBEsol single point, 2 runs (9 atoms): 5 s (64 k-points) and 11 s (648 k-points) on 4 vCPUs (Intel Xeon).", "PBEsol relaxation (9 atoms, 294 k-points, 6 steps): 14 s on 4 vCPUs (Intel Xeon).", "PBEsol+SOC DFPT electron–phonon coupling with its ground state, Boltzmann resistivity and Eliashberg equations (9 atoms, 216 k-points, 8-point q-mesh, 4,096-point fine k- and q-mesh): 85 min on 60 vCPUs (Intel Xeon).", "Together these used 85 vCPU-hours."]}}